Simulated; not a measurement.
{"formula": "Ag4HgGe2S7", "space_group": "Cc", "property": "surface energy and band edges", "of": {"face": "(1 0 0)", "terminations": ["S, with Hg at 0.09 Å beneath it as cut", "Ag, with S at 0.87 Å and Ag at 1.13 Å beneath it as cut"]}, "method": {"name": "r²SCAN on a slab", "program": "dft"}, "notes": ["The cut breaks 8.3 Ag–S (2.52 to 2.72 Å) and 2.8 Hg–S (2.50 Å) bonds per nm², for the two new faces together.", "The slab's two sides differ, so its energy and stress are their means, and any pair of numbers is in the order of the terminations.", "The slab is bare and stoichiometric. A learned potential (PET-OMat) chose its cut.", "The values leave out spin–orbit coupling.", "The remaining notes are on the crystal's structure and ground state.", "r²SCAN puts Cu's and Ag's filled d levels too high, so such a compound's gap is typically 0.6 to 1.1 eV too narrow, and can close."], "caution": "Some of these results are doubtful; see the notes after them.", "values": {"mean_surface_energy_J_per_m2": null, "ionisation_energy_eV": null, "electron_affinity_eV": null}, "structure": {"cell": {"a": 17.621, "b": 6.818, "c": 10.585, "beta": 92.79}, "sites": [["Ag", "4a", 0, 0.1067, 0], ["Ag", "4a", 0.0644, 0.2815, 0.3645], ["Ag", "4a", 0.2144, 0.3136, 0.0716], ["Ag", "4a", 0.2775, 0.1711, 0.4555], ["Hg", "4a", 0.4293, 0.1648, 0.186], ["Ge", "4a", 0.1385, 0.179, 0.7119], ["Ge", "4a", 0.3487, 0.3291, 0.7844], ["S", "4a", 0.0495, 0.3299, 0.8215], ["S", "4a", 0.1074, 0.1254, 0.1683], ["S", "4a", 0.1638, 0.3384, 0.5404], ["S", "4a", 0.2439, 0.1703, 0.8556], ["S", "4a", 0.3147, 0.3594, 0.2522], ["S", "4a", 0.3902, 0.1855, 0.6122], ["S", "4a", 0.4342, 0.2882, 0.9418]], "relaxed_in": "r²SCAN", "starting_structure": "a calculated one from the Materials Project", "slab": {"atoms": 84, "thickness_A": 26.4, "surface_cell": {"a": 6.82, "b": 10.58, "gamma": 90.0}}}, "ground_state": {"method": "r²SCAN", "program": "dft", "energy_above_hull_meV_per_atom": 3, "magnetic_order": "none"}, "notes_on_the_results": {"notes": ["As cut, the slab seems to have an electric field inside, from a polar cut or from charge that passes between its sides, and it wasn't relaxed. Another termination of this face needn't have one. Such a field tilts a slab's levels, and makes its energy depend on its thickness. So its figures are unreliable, and none is given as a value."], "on_the_method": {"known_error": "None applies, since it gives no value."}}, "run_times": {"this_property": ["The learned potential PET-OMat, first guess at the structure, which DFT may not use (28 atoms): 10 s on 4 vCPUs (AMD EPYC).", "The learned potential PET-OMat, screening and relaxations of candidate slabs, 7 runs: from 80 s (at most 128 atoms, 1 face) to 13 min (at most 128 atoms, 16 faces) on 16 vCPUs, summing to 32 min.", "r²SCAN single point, 45 runs: from 29 s (28 atoms, 54 k-points) to 16 min (168 atoms, 24 k-points, cell with vacuum) on 16 vCPUs (AMD EPYC), summing to 3.3 h.", "r²SCAN relaxation in a fixed cell, 4 runs (cell with vacuum): from 2.7 min (84 atoms, 4 k-points, 8 steps) to 13 min (140 atoms, 9 k-points, 11 steps) on 16 vCPUs (AMD EPYC), summing to 24 min.", "r²SCAN single point with band energies, 2 runs: 19 s (28 atoms, 30 k-points, bands at 1 k-point) and 15 min (140 atoms, 20 k-points, bands at 14 k-points, cell with vacuum) on 16 vCPUs (AMD EPYC).", "HSE06 single point with band energies (28 atoms, 30 k-points, bands at 3 k-points): 1.7 min on 32 vCPUs (AMD EPYC).", "HSE06 single point (84 atoms, 4 k-points, cell with vacuum): 3.6 h on 32 vCPUs (Intel Xeon).", "Together these used 186 vCPU-hours.", "These runs were for 12 cuts of its faces together."]}}